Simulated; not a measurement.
{"series": "Hf0.5Zr0.5O2 with 2n Y on cation sites and n anion vacancies, in a cell of 32 formula units, as a (001) film at +2% strain", "what_changes": "the number n", "about": "These values are gathered from the members' own records, and the series may have further members that aren't given here. A pair of members is compared in the methods that have both. The methods disagree on it if two put it in opposite orders, each by more than any stated margin, and it's otherwise too close to tell if one is within that margin. Signs are counted likewise. A percentage is null where the mean size is within the margin. Agreement between methods doesn't show that they're right.", "quantities": [{"quantity": "the monoclinic (P2₁/c) phase's energy over that of the polar phase in the film's named orientation, in meV per formula unit", "methods_and_checks": ["DFT, from structures that the learned potential PET-MAD proposed. Each semilocal functional has its own relaxations, and any other method is a single point on those of r²SCAN+rVV10. A film is a bulk cell, strained from its own composition's stress-free polar phase. This phase takes its lowest orientation on that plane in r²SCAN+rVV10, while the polar one that it's set against isn't turned. The other methods mostly keep that orientation, which needn't be their lowest. The nearest checks against measurements follow, for r²SCAN+rVV10. The tetragonal phase's energy over the monoclinic's at 0 K, against the heats of that change in hot HfO2 and ZrO2: 28% too high on 2 values (mark 30%); the change is 98% off. This missed our marks. Whether the dopants with which one lab found a high remanent polarisation (Y, La, Sr, Ba, Nd, Sm and Er) favour polar over monoclinic HfO2, at 6.25%, more than those with a low one (Al, Ga, In, Mg, Co and Ni): 42 of 42 pairs go the right way. This met our marks. The order within either group wasn't tested. Which way HfO2's phases move with more Y, Sr, Ba, Mg or Ce, against experiment: 5 of 6 go the right way. This met our marks. The wrong one is Mg's."], "members": [{"member": "n = 0 (Hf16Zr16O64)", "r²SCAN+rVV10": -70.7, "r²SCAN": -87.9, "PBEsol": -87.8, "LDA": -76.8, "HSE06": -97.8}, {"member": "n = 1 (Hf15Zr15Y2O63)", "r²SCAN+rVV10": -60.3, "r²SCAN": -77.5, "PBEsol": -77.2, "LDA": -65.3, "HSE06": -88.4}, {"member": "n = 2 (Hf14Zr14Y4O62)", "note": "The polar phase isn't kept in r²SCAN.", "PBEsol": -58.8, "LDA": -46.9, "HSE06": -67.8}]}, {"quantity": "the tetragonal (P4₂/nmc) phase's energy over that of the polar phase in the film's named orientation, in meV per formula unit", "methods_and_checks": ["DFT, from structures that the learned potential PET-MAD proposed. Each semilocal functional has its own relaxations, and any other method is a single point on those of r²SCAN+rVV10. A film is a bulk cell, strained from its own composition's stress-free polar phase. This phase takes its lowest orientation on that plane in r²SCAN+rVV10, while the polar one that it's set against isn't turned. The other methods mostly keep that orientation, which needn't be their lowest. The nearest checks against measurements follow, for r²SCAN+rVV10. The tetragonal phase's energy over the monoclinic's at 0 K, against the heats of that change in hot HfO2 and ZrO2: 28% too high on 2 values (mark 30%); the change is 98% off. This missed our marks. Whether the dopants with which one lab found a high remanent polarisation (Y, La, Sr, Ba, Nd, Sm and Er) favour polar over monoclinic HfO2, at 6.25%, more than those with a low one (Al, Ga, In, Mg, Co and Ni): 42 of 42 pairs go the right way. This met our marks. The order within either group wasn't tested. Which way HfO2's phases move with more Y, Sr, Ba, Mg or Ce, against experiment: 5 of 6 go the right way. This met our marks. The wrong one is Mg's."], "members": [{"member": "n = 0 (Hf16Zr16O64)", "note": "No value, as the tetragonal phase distorted past our own limits for counting it as that phase."}, {"member": "n = 1 (Hf15Zr15Y2O63)", "note": "Its own record lists a doubt. The cell that is listed as tetragonal is so only on average. It has distorted with the cell's own period, and only 0% of the Hf and Zr that could have eight bonds keep them. An undistorted tetragonal phase would lie higher. In PBEsol, the tetragonal phase distorted past our own limits for counting it as that phase. In LDA, the tetragonal phase distorted past our own limits for counting it as that phase.", "r²SCAN+rVV10": -13.8, "r²SCAN": -31.3, "HSE06": -41.0}, {"member": "n = 2 (Hf14Zr14Y4O62)", "note": "The polar phase isn't kept in r²SCAN. Its own record lists a doubt. The cell that is listed as tetragonal is so only on average. It has distorted with the cell's own period, and only 38% of the Hf and Zr that could have eight bonds keep them. An undistorted tetragonal phase would lie higher.", "PBEsol": 12.0, "LDA": 8.3, "HSE06": 12.4}]}, {"quantity": "the best-oriented polar phase's energy over that of the polar phase in the film's named orientation, in meV per formula unit", "methods_and_checks": ["DFT, from structures that the learned potential PET-MAD proposed. Each semilocal functional has its own relaxations, and any other method is a single point on those of r²SCAN+rVV10. A film is a bulk cell, strained from its own composition's stress-free polar phase. This phase takes its lowest orientation on that plane in r²SCAN+rVV10, while the polar one that it's set against isn't turned. The other methods mostly keep that orientation, which needn't be their lowest. The nearest checks against measurements follow, for r²SCAN+rVV10. The tetragonal phase's energy over the monoclinic's at 0 K, against the heats of that change in hot HfO2 and ZrO2: 28% too high on 2 values (mark 30%); the change is 98% off. This missed our marks. Whether the dopants with which one lab found a high remanent polarisation (Y, La, Sr, Ba, Nd, Sm and Er) favour polar over monoclinic HfO2, at 6.25%, more than those with a low one (Al, Ga, In, Mg, Co and Ni): 42 of 42 pairs go the right way. This met our marks. The order within either group wasn't tested. Which way HfO2's phases move with more Y, Sr, Ba, Mg or Ce, against experiment: 5 of 6 go the right way. This met our marks. The wrong one is Mg's."], "members": [{"member": "n = 0 (Hf16Zr16O64)", "r²SCAN+rVV10": -12.2, "r²SCAN": -12.3, "PBEsol": -11.0, "LDA": -10.4, "HSE06": -11.6}, {"member": "n = 1 (Hf15Zr15Y2O63)", "r²SCAN+rVV10": -14.6, "r²SCAN": -14.5, "PBEsol": -13.5, "LDA": -13.3, "HSE06": -13.5}, {"member": "n = 2 (Hf14Zr14Y4O62)", "note": "The polar phase isn't kept in r²SCAN.", "r²SCAN+rVV10": -16.2, "PBEsol": -15.1, "LDA": -15.2, "HSE06": -14.3}], "agreement": {"margin": 2.0, "all methods": {"on_each_member's_sign": {"agree": 3, "disagree": 0}, "on_each_pair's_order": {"agree": 1, "disagree": 0, "too_close_to_tell": 2}}, "PBEsol against r²SCAN+rVV10": {"on_each_member's_sign": {"agree": 3, "disagree": 0}, "on_each_pair's_order": {"agree": 2, "disagree": 0, "too_close_to_tell": 1}, "mean_difference": 1.13, "mean_absolute_difference_as_percent_of_the_mean_size": 7.9, "mean_absolute_difference_in_changes_between_members_as_percent_of_their_mean_size": 2.5}, "LDA against r²SCAN+rVV10": {"on_each_member's_sign": {"agree": 3, "disagree": 0}, "on_each_pair's_order": {"agree": 2, "disagree": 0, "too_close_to_tell": 1}, "mean_difference": 1.37, "mean_absolute_difference_as_percent_of_the_mean_size": 9.5, "mean_absolute_difference_in_changes_between_members_as_percent_of_their_mean_size": 20.0}, "HSE06 against r²SCAN+rVV10": {"on_each_member's_sign": {"agree": 3, "disagree": 0}, "on_each_pair's_order": {"agree": 1, "disagree": 0, "too_close_to_tell": 2}, "mean_difference": 1.2, "mean_absolute_difference_as_percent_of_the_mean_size": 8.4, "mean_absolute_difference_in_changes_between_members_as_percent_of_their_mean_size": 32.5}, "r²SCAN against r²SCAN+rVV10": {"on_each_member's_sign": {"agree": 2, "disagree": 0}, "on_each_pair's_order": {"agree": 1, "disagree": 0}, "mean_difference": 0.0, "mean_absolute_difference_as_percent_of_the_mean_size": 0.7, "mean_absolute_difference_in_changes_between_members_as_percent_of_their_mean_size": 8.3}}}, {"quantity": "the polar phase's gap, in eV", "methods_and_checks": ["DFT, from structures that the learned potential PET-MAD proposed. Each semilocal functional has its own relaxations, and any other method is a single point on those of r²SCAN+rVV10. A film is a bulk cell, strained from its own composition's stress-free polar phase. The gap counts a defect's level. The nearest checks against measurements follow. The HSE06 gap, against a film of Hf0.5Zr0.5O2: 6% too high on 1 value (mark 10%). This met our marks."], "members": [{"member": "n = 0 (Hf16Zr16O64)", "r²SCAN+rVV10": 4.56, "r²SCAN": 4.59, "PBEsol": 4.03, "LDA": 4.04, "HSE06": 5.7}, {"member": "n = 1 (Hf15Zr15Y2O63)", "r²SCAN+rVV10": 3.77, "r²SCAN": 3.86, "PBEsol": 3.39, "LDA": 3.34, "HSE06": 4.88}, {"member": "n = 2 (Hf14Zr14Y4O62)", "note": "The polar phase isn't kept in r²SCAN.", "r²SCAN+rVV10": 4.12, "PBEsol": 3.69, "LDA": 3.66, "HSE06": 5.24}], "agreement": {"margin": 0.03, "all methods": {"on_each_member's_sign": {"agree": 3, "disagree": 0}, "on_each_pair's_order": {"agree": 3, "disagree": 0}}, "PBEsol against r²SCAN+rVV10": {"on_each_member's_sign": {"agree": 3, "disagree": 0}, "on_each_pair's_order": {"agree": 3, "disagree": 0}, "mean_difference": -0.447, "mean_absolute_difference_as_percent_of_the_mean_size": 10.8, "mean_absolute_difference_in_changes_between_members_as_percent_of_their_mean_size": 19.0}, "LDA against r²SCAN+rVV10": {"on_each_member's_sign": {"agree": 3, "disagree": 0}, "on_each_pair's_order": {"agree": 3, "disagree": 0}, "mean_difference": -0.47, "mean_absolute_difference_as_percent_of_the_mean_size": 11.3, "mean_absolute_difference_in_changes_between_members_as_percent_of_their_mean_size": 11.4}, "HSE06 against r²SCAN+rVV10": {"on_each_member's_sign": {"agree": 3, "disagree": 0}, "on_each_pair's_order": {"agree": 3, "disagree": 0}, "mean_difference": 1.12, "mean_absolute_difference_as_percent_of_the_mean_size": 27.1, "mean_absolute_difference_in_changes_between_members_as_percent_of_their_mean_size": 3.8}, "r²SCAN against r²SCAN+rVV10": {"on_each_member's_sign": {"agree": 2, "disagree": 0}, "on_each_pair's_order": {"agree": 1, "disagree": 0}, "mean_difference": 0.06, "mean_absolute_difference_as_percent_of_the_mean_size": 1.4, "mean_absolute_difference_in_changes_between_members_as_percent_of_their_mean_size": 7.6}}}, {"quantity": "the barrier to uniform reversal by the tetragonal structure, in meV per formula unit", "methods_and_checks": ["DFT, from structures that the learned potential PET-MAD proposed. Each semilocal functional has its own relaxations, and any other method is a single point on those of r²SCAN+rVV10. A film is a bulk cell, strained from its own composition's stress-free polar phase. A barrier is its top over the starting state, so it leaves out the larger climb from any lower structure on the way. Barriers have no measured values. The nearest checks against measurements follow, for r²SCAN+rVV10. The steepest slope of a uniform reversal's energy against its polarisation, on the route where it's least, against the coercive fields along c of (111) HfO2 films with Ce, Y or Zr: 7.7 times as large on 5 values (mark 50%). This missed our marks. Films switch by nuclei and moving walls."], "members": [{"member": "n = 0 (Hf16Zr16O64)", "note": "Its own record lists a doubt. In r²SCAN the band by the tetragonal structure falls into another phase, and has its top between two forms of that, so its top (46.3 meV per formula unit) isn't counted as this route's barrier. In LDA the band by the tetragonal structure falls into another phase, and has its top between two forms of that, so its top (61.6 meV per formula unit) isn't counted as this route's barrier.", "r²SCAN+rVV10": 61.0, "PBEsol": 60.6, "HSE06": 61.8}, {"member": "n = 1 (Hf15Zr15Y2O63)", "note": "Its own record lists a doubt. In r²SCAN the band by the tetragonal structure falls into another phase, and has its top between two forms of that, so its top (38.1 meV per formula unit) isn't counted as this route's barrier. In PBEsol the band by the tetragonal structure falls into another phase, and has its top between two forms of that, so its top (40.0 meV per formula unit) isn't counted as this route's barrier.", "r²SCAN+rVV10": 44.7, "LDA": 45.7, "HSE06": 39.3}, {"member": "n = 2 (Hf14Zr14Y4O62)", "note": "No value, as the reversed state relaxed to a structure nearer to the tetragonal phase."}], "agreement": {"margin": 2.0, "all methods": {"on_each_member's_sign": {"agree": 2, "disagree": 0}, "on_each_pair's_order": {"agree": 1, "disagree": 0}}, "HSE06 against r²SCAN+rVV10": {"on_each_member's_sign": {"agree": 2, "disagree": 0}, "on_each_pair's_order": {"agree": 1, "disagree": 0}, "mean_difference": -2.3, "mean_absolute_difference_as_percent_of_the_mean_size": 5.9, "mean_absolute_difference_in_changes_between_members_as_percent_of_their_mean_size": 38.0}}}, {"quantity": "the barrier to uniform reversal across the cation planes, in meV per formula unit", "methods_and_checks": ["DFT, from structures that the learned potential PET-MAD proposed. Each semilocal functional has its own relaxations, and any other method is a single point on those of r²SCAN+rVV10. A film is a bulk cell, strained from its own composition's stress-free polar phase. A barrier is its top over the starting state, so it leaves out the larger climb from any lower structure on the way. Barriers have no measured values. The nearest checks against measurements follow, for r²SCAN+rVV10. The steepest slope of a uniform reversal's energy against its polarisation, on the route where it's least, against the coercive fields along c of (111) HfO2 films with Ce, Y or Zr: 7.7 times as large on 5 values (mark 50%). This missed our marks. Films switch by nuclei and moving walls."], "members": [{"member": "n = 0 (Hf16Zr16O64)", "r²SCAN+rVV10": 153.2, "r²SCAN": 173.6, "PBEsol": 155.6, "LDA": 142.1, "HSE06": 193.9}, {"member": "n = 1 (Hf15Zr15Y2O63)", "r²SCAN+rVV10": 152.4, "r²SCAN": 169.8, "PBEsol": 153.8, "LDA": 143.0, "HSE06": 188.9}, {"member": "n = 2 (Hf14Zr14Y4O62)", "note": "The polar phase isn't kept in r²SCAN.", "r²SCAN+rVV10": 172.9, "PBEsol": 169.2, "LDA": 164.8, "HSE06": 199.7}], "agreement": {"margin": 2.0, "all methods": {"on_each_member's_sign": {"agree": 3, "disagree": 0}, "on_each_pair's_order": {"agree": 2, "disagree": 0, "too_close_to_tell": 1}}, "PBEsol against r²SCAN+rVV10": {"on_each_member's_sign": {"agree": 3, "disagree": 0}, "on_each_pair's_order": {"agree": 2, "disagree": 0, "too_close_to_tell": 1}, "mean_difference": 0.0333, "mean_absolute_difference_as_percent_of_the_mean_size": 1.6, "mean_absolute_difference_in_changes_between_members_as_percent_of_their_mean_size": 29.8}, "LDA against r²SCAN+rVV10": {"on_each_member's_sign": {"agree": 3, "disagree": 0}, "on_each_pair's_order": {"agree": 2, "disagree": 0, "too_close_to_tell": 1}, "mean_difference": -9.53, "mean_absolute_difference_as_percent_of_the_mean_size": 6.0, "mean_absolute_difference_in_changes_between_members_as_percent_of_their_mean_size": 14.6}, "HSE06 against r²SCAN+rVV10": {"on_each_member's_sign": {"agree": 3, "disagree": 0}, "on_each_pair's_order": {"agree": 2, "disagree": 0, "too_close_to_tell": 1}, "mean_difference": 34.7, "mean_absolute_difference_as_percent_of_the_mean_size": 21.7, "mean_absolute_difference_in_changes_between_members_as_percent_of_their_mean_size": 67.8}, "r²SCAN against r²SCAN+rVV10": {"on_each_member's_sign": {"agree": 2, "disagree": 0}, "on_each_pair's_order": {"agree": 0, "disagree": 0, "too_close_to_tell": 1}, "mean_difference": 18.9, "mean_absolute_difference_as_percent_of_the_mean_size": 12.4, "mean_absolute_difference_in_changes_between_members_as_percent_of_their_mean_size": null}}}, {"quantity": "the barrier on the lowest free path found, in meV per formula unit", "methods_and_checks": ["DFT, from structures that the learned potential PET-MAD proposed. Each semilocal functional has its own relaxations, and any other method is a single point on those of r²SCAN+rVV10. A film is a bulk cell, strained from its own composition's stress-free polar phase. A barrier is its top over the starting state, so it leaves out the larger climb from any lower structure on the way. On a free path the rows of atoms needn't reverse in step, so its barrier depends on the cell's size. The main method is r²SCAN+rVV10. The other methods have only the saddle that is highest in the main one. Barriers have no measured values. The nearest checks against measurements follow, for r²SCAN+rVV10. The steepest slope of a uniform reversal's energy against its polarisation, on the route where it's least, against the coercive fields along c of (111) HfO2 films with Ce, Y or Zr: 7.7 times as large on 5 values (mark 50%). This missed our marks. Films switch by nuclei and moving walls."], "members": [{"member": "n = 0 (Hf16Zr16O64)", "note": "Its rows are in step at its top. Its own record lists a doubt. In PET-MAD the free path passes through a structure 68 meV per formula unit below both polar states. The barrier that is given counts from the start, and the climb out of that structure is larger. On the free path HSE06 has only a point at the r²SCAN+rVV10 top, and is much lower there. Its own top may lie elsewhere on that path and be higher.", "r²SCAN+rVV10": 19.9, "r²SCAN": 12.5, "PBEsol": 17.5, "LDA": 27.0, "HSE06": 10.0}, {"member": "n = 1 (Hf15Zr15Y2O63)", "note": "Its rows are in step at its top. Its own record lists a doubt. In PET-MAD the free path passes through a structure 58 meV per formula unit below both polar states. The barrier that is given counts from the start, and the climb out of that structure is larger. The structure found as the free path's top lies no higher than an end of its path in HSE06 (5.5 meV per formula unit), so it's no top there, and isn't given as a barrier. ", "r²SCAN": 7.6, "PBEsol": 10.6, "LDA": 17.0}, {"member": "n = 2 (Hf14Zr14Y4O62)", "note": "The polar phase isn't kept in r²SCAN. Not every route had a reversed state to search towards. Its own record lists a doubt. In LDA no saddle was found near the free path's top, so it has no value there.", "r²SCAN+rVV10": 29.5, "PBEsol": 28.7, "HSE06": 28.0}]}, {"quantity": "the polarisation that reverses by the tetragonal structure, in μC/cm²", "methods_and_checks": ["DFT, from structures that the learned potential PET-MAD proposed. Each semilocal functional has its own relaxations, and any other method is a single point on those of r²SCAN+rVV10. A film is a bulk cell, strained from its own composition's stress-free polar phase. The nearest checks against measurements follow, for r²SCAN+rVV10. The polarisation by the tetragonal route, against spontaneous ones inferred from Y-doped HfO2 films: 12% off on 3 values (mark 20%). This met our marks. That polarisation, against √3 times the remanent one of (111) HfO2 films with Ce, Y or Zr: 2.1 times as large on 5 values (mark 20%); the changes are 46% off; 2 of 2 go the right way. This missed our marks. A remanent value counts only the part of a film that is polar and switches."], "members": [{"member": "n = 0 (Hf16Zr16O64)", "r²SCAN+rVV10": 46.0, "r²SCAN": 43.3, "PBEsol": 46.9, "LDA": 50.5}, {"member": "n = 1 (Hf15Zr15Y2O63)", "r²SCAN+rVV10": 41.9, "r²SCAN": 39.2, "PBEsol": 42.7, "LDA": 46.1}, {"member": "n = 2 (Hf14Zr14Y4O62)", "note": "No value, as the reversed state relaxed to a structure nearer to the tetragonal phase."}], "agreement": {"margin": 0.3, "all methods": {"on_each_member's_sign": {"agree": 2, "disagree": 0}, "on_each_pair's_order": {"agree": 1, "disagree": 0}}, "r²SCAN against r²SCAN+rVV10": {"on_each_member's_sign": {"agree": 2, "disagree": 0}, "on_each_pair's_order": {"agree": 1, "disagree": 0}, "mean_difference": -2.7, "mean_absolute_difference_as_percent_of_the_mean_size": 6.1, "mean_absolute_difference_in_changes_between_members_as_percent_of_their_mean_size": 0.0}, "PBEsol against r²SCAN+rVV10": {"on_each_member's_sign": {"agree": 2, "disagree": 0}, "on_each_pair's_order": {"agree": 1, "disagree": 0}, "mean_difference": 0.85, "mean_absolute_difference_as_percent_of_the_mean_size": 1.9, "mean_absolute_difference_in_changes_between_members_as_percent_of_their_mean_size": 2.4}, "LDA against r²SCAN+rVV10": {"on_each_member's_sign": {"agree": 2, "disagree": 0}, "on_each_pair's_order": {"agree": 1, "disagree": 0}, "mean_difference": 4.35, "mean_absolute_difference_as_percent_of_the_mean_size": 9.9, "mean_absolute_difference_in_changes_between_members_as_percent_of_their_mean_size": 7.3}}}, {"quantity": "the polarisation that reverses across the cation planes, in μC/cm²", "methods_and_checks": ["DFT, from structures that the learned potential PET-MAD proposed. Each semilocal functional has its own relaxations, and any other method is a single point on those of r²SCAN+rVV10. A film is a bulk cell, strained from its own composition's stress-free polar phase. The nearest checks against measurements follow, for r²SCAN+rVV10. The polarisation by the tetragonal route, against spontaneous ones inferred from Y-doped HfO2 films: 12% off on 3 values (mark 20%). This met our marks. That polarisation, against √3 times the remanent one of (111) HfO2 films with Ce, Y or Zr: 2.1 times as large on 5 values (mark 20%); the changes are 46% off; 2 of 2 go the right way. This missed our marks. A remanent value counts only the part of a film that is polar and switches."], "members": [{"member": "n = 0 (Hf16Zr16O64)", "r²SCAN+rVV10": 70.4, "r²SCAN": 72.5, "PBEsol": 69.8, "LDA": 68.1}, {"member": "n = 1 (Hf15Zr15Y2O63)", "r²SCAN+rVV10": 69.1, "r²SCAN": 71.1, "PBEsol": 68.7, "LDA": 67.1}, {"member": "n = 2 (Hf14Zr14Y4O62)", "note": "The polar phase isn't kept in r²SCAN.", "r²SCAN+rVV10": 70.3, "PBEsol": 70.1, "LDA": 69.5}], "agreement": {"margin": 0.3, "all methods": {"on_each_member's_sign": {"agree": 3, "disagree": 0}, "on_each_pair's_order": {"agree": 2, "disagree": 0, "too_close_to_tell": 1}}, "PBEsol against r²SCAN+rVV10": {"on_each_member's_sign": {"agree": 3, "disagree": 0}, "on_each_pair's_order": {"agree": 2, "disagree": 0, "too_close_to_tell": 1}, "mean_difference": -0.4, "mean_absolute_difference_as_percent_of_the_mean_size": 0.6, "mean_absolute_difference_in_changes_between_members_as_percent_of_their_mean_size": 30.8}, "LDA against r²SCAN+rVV10": {"on_each_member's_sign": {"agree": 3, "disagree": 0}, "on_each_pair's_order": {"agree": 2, "disagree": 0, "too_close_to_tell": 1}, "mean_difference": -1.7, "mean_absolute_difference_as_percent_of_the_mean_size": 2.4, "mean_absolute_difference_in_changes_between_members_as_percent_of_their_mean_size": 115.4}, "r²SCAN against r²SCAN+rVV10": {"on_each_member's_sign": {"agree": 2, "disagree": 0}, "on_each_pair's_order": {"agree": 1, "disagree": 0}, "mean_difference": 2.05, "mean_absolute_difference_as_percent_of_the_mean_size": 2.9, "mean_absolute_difference_in_changes_between_members_as_percent_of_their_mean_size": 7.7}}}]}